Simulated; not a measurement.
{"formula": "Cu2HgSnTe3S", "space_group": "Cm", "property": "vacancy", "of": {"defect": "S vacancy", "charge": 0}, "method": {"name": "r²SCAN+rVV10 supercell, relaxed in a fixed cell", "program": "dft", "known_error": "In 25 pure metals the vacancy's energy was 0.3 eV from the measured one on average and up to 1.1 eV off; no alloy or metallic compound was checked, and of magnetic compounds only two oxides, whose O vacancies were 0.3 and 0.9 eV too high."}, "notes": ["It is in a supercell of 48 atoms that repeats every 11.3 Å.", "In the compound the chemical potential of S is at most its element's, and wherever it is lower, the vacancy costs less by as much.", "The values leave out spin–orbit coupling.", "The remaining notes are on the crystal's structure and ground state.", "r²SCAN+rVV10 puts Cu's and Ag's filled d levels too high, so such a compound's gap is typically 0.6 to 1.1 eV too narrow, and can close."], "values": {"formation_energy_with_its_atom_put_in_its_element_eV": 1.88, "the_same_with_no_atom_moved_eV": 2.93, "element_as": "orthorhombic S₈ (space group Fddd)", "change_of_net_moment_muB": 0.0}, "structure": {"cell": {"a": 8.547, "b": 8.579, "c": 7.306, "beta": 125.2}, "sites": [["Cu", "4b", 0, 0.2237, 0], ["Hg", "2a", 0.4779, 0, 0.4662], ["Sn", "2a", 0.0054, 0, 0.4664], ["Te", "2a", 0.6053, 0, 0.1852], ["Te", "4b", 0.1349, 0.2475, 0.765], ["S", "2a", 0.1013, 0, 0.203]], "relaxed_in": "r²SCAN+rVV10", "starting_structure": "a calculated one from the Open Quantum Materials Database"}, "ground_state": {"method": "r²SCAN+rVV10", "program": "dft", "energy_above_hull_meV_per_atom": 35, "magnetic_order": "none"}, "notes_on_the_results": {"notes": ["Relaxing moves the nearest atoms: 2 Cu by 0.79 Å outwards; 1 Sn by 0.42 Å inwards; 1 Hg by 0.68 Å inwards. The only distance that shortens by 0.4 Å or more, to under 3.6 Å, is Hg–Sn, from 4.04 to 2.90 Å.", "A learned potential (PET-OMat) gave DFT its first guess. It also pushed the atoms around this vacancy to look for other minima, and the lowest that it reached in that way led DFT to a higher form. From the undistorted crystal, DFT reached the same energy. Also relaxed: the same site from a pushed guess, 0.03 eV higher (its largest move is Hg's 1.60 Å and its shortest new contact is Cu–Hg at 2.77 Å)."]}, "run_times": {"this_property": ["The learned potential PET-OMat, relaxations of a supercell with a vacancy (47 atoms, 1 defect position): 73 s on 16 vCPUs (Intel Xeon).", "r²SCAN+rVV10 relaxation in a fixed cell, 4 runs (12 k-points): from 67 s (47 atoms, 6 steps) to 3.4 min (47 atoms, 13 steps) on 16 vCPUs (AMD EPYC), summing to 7.4 min.", "r²SCAN+rVV10 single point, 9 runs (47 atoms): from 49 s (12 k-points) to 3.9 min (5×5×5 k-mesh) on 16 vCPUs (AMD EPYC), summing to 16 min.", "r²SCAN+rVV10 single point, 2 runs (8 atoms): 25 s (72 k-points) and 3.8 min (750 k-points) on 4 vCPUs (Intel Xeon Platinum 8259CL).", "Together these used 6.8 vCPU-hours.", "Its runs, timed or not, include those on the perfect crystal, but not any shared ones behind its element's energy."]}}